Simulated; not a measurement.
{"formula": "SmNbO4", "space_group": "C2/c", "property": "the electronic and static permittivities, Born charges and optical vibrations at Γ", "method": {"name": "the dielectric response, starting from the crystal as relaxed in r²SCANh", "program": "our DFT code", "run_in": "r²SCANh", "as_run": ["Our DFT code calculated the response to a field and the vibrations at Γ by perturbation theory in r²SCANh, for the relaxed crystal. The force constants come from a coarser k-mesh than usual, and are corrected by the change that r²SCAN shows between the two."], "by_quantity": ["birefringence: r²SCANh, of the electrons alone, at long wavelengths; in size", "refractive index: r²SCANh, of the electrons alone, at long wavelengths"], "in_general": "Perturbation theory gives the electronic permittivity and, except in most magnets, the Born charges. Where it can't take the ground state's functional, another stands in. Harmonic vibrations give the ions' part. Against measurements, r²SCAN's electronic permittivity was typically 5% off (HSE06's 2%), at worst 31% high or 66% low, and the top frequency 3%. Across 120 crystals, r²SCAN's static permittivity was typically 4% off below 20, and 21% above. Our DFT code gives the electrons' response and force constants. A repeat uses VASP. Our own scripts take slopes where runs give only forces or Berry phases, impose symmetry and sum rules, find the modes, and apply Gonze and Lee's formulas.", "caveats": ["Our PAW files hold the 4f electrons of Sm in the core, as those of a trivalent ion, so its 4f moments and levels are left out unless a method treats that shell by name."]}, "notes": ["Our DFT code calculated the response to a field and the vibrations at Γ by perturbation theory in r²SCANh, for the relaxed crystal. The force constants come from a coarser k-mesh than usual, and are corrected by the change that r²SCAN shows between the two."], "values": {"electronic_permittivity": 4.27, "static_permittivity": 19.6, "refractive_index": 2.066, "birefringence": 0.101, "lowest_optical_vibration_at_Γ_in_cm⁻¹": 119, "highest_vibration_at_Γ_without_the_longitudinal_shift_in_cm⁻¹": 825, "highest_vibration_at_Γ_with_the_longitudinal_shift_in_cm⁻¹": 854}, "structure": {"cell": {"a": 7.185, "b": 11.177, "c": 5.138, "beta": 131.6}, "sites": [["Sm", "4e", 0, 0.1286, 0.25], ["Nb", "4e", 0, 0.6073, 0.25], ["O", "8f", 0.155, 0.2917, 0.6606], ["O", "8f", 0.2429, 0.4672, 0.1923]], "relaxed_in": "r²SCANh", "starting_structure": "a calculated one from the Materials Project"}, "notes_on_the_results": {"notes": ["Electronic permittivity ε∞, with the ions held: 4.10 along b, and from 4.19 to 4.52 in the plane of a and c, with a mean of 4.27. Well below the gap and above the vibrations, the mean gives a refractive index of 2.066, and the birefringence is 0.101.", "Born charges in e, as means over directions: Sm +4.34, Nb +5.43 (principal values +4.80, +5.18 and +6.31), O1 −2.43 (principal values −4.11, −1.90 and −1.28), O2 −2.46 (principal values −3.77, −1.83 and −1.76).", "Static permittivity, with the ions free and the cell held: 12.5 along b, and from 14.3 to 31.9 in the plane of a and c, with a mean of 19.6. Of the 15.3 that the ions add to the mean, 7.10 comes from the vibration at 127 cm⁻¹ (kinetic energy 85% O and 11% Nb), 1.59 from that at 239 cm⁻¹ (90% O) and 1.54 from that at 173 cm⁻¹ (85% O and 15% Sm). The polar vibrations' mean frequency, weighted by what each adds and taken over inverse squares, is 164 cm⁻¹.", "Optical vibrations at Γ, without the longitudinal shift, run from 119 to 825 cm⁻¹, and number 33. The lowest one's kinetic energy is 49% Nb, 32% Sm and 19% O, and the highest one's 96% O. With the field that a long polar wave brings, the highest frequency in any direction is 854 cm⁻¹, and that vibration's kinetic energy is 81% O and 19% Nb."]}, "run_times": {"this_calculation": ["Our DFT code, r²SCANh DFPT Γ-point phonons with their ground state (12 atoms, 36 k-points): 11 min on 16 vCPUs (AMD EPYC).", "Our DFT code, r²SCAN DFPT Γ-point phonons with their ground state, 2 runs (12 atoms): 56 s (36 k-points) and 2.3 min (60 k-points) on 16 vCPUs (AMD EPYC).", "Our DFT code, r²SCANh single point (12 atoms, 16 k-points): 12 s on 16 vCPUs (AMD EPYC).", "Our DFT code, r²SCANh DFPT permittivity and Born charges with their ground state, 2 runs (12 atoms): 89 s (16 k-points) and 4.7 min (75 k-points) on 16 vCPUs (AMD EPYC).", "Together these used 5.6 vCPU-hours."]}}